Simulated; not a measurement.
{"formula": "Sr2PtZrO6", "space_group": "Fm-3m", "property": "Bader charges", "method": {"name": "r²SCAN, with Bader's analysis of the density", "program": "our DFT code", "known_error": "In our tests on over 100 crystals, our DFT code's and VASP's mean charges of an element differed by 0.01 e in the median, and by about 0.3 e at most, in perchlorates, where our DFT code's match a calculation with all the electrons."}, "notes": ["A Bader charge is not an oxidation state: in a salt it's usually smaller, and in an alloy it also counts how the atoms share the space.", "Our own script averages the atoms' charges, and gives any maximum of the density on a bond between two like atoms of a non-metal or metalloid to those atoms.", "The values leave out spin–orbit coupling.", "The remaining notes are on the crystal's structure and ground state.", "In our tests on compounds of Rh, Ir, Pd, Pt or Au with oxygen or a halogen, the gap in r²SCAN was typically 30 to 50% narrower than HSE06's, which may itself be too wide.", "With spin–orbit coupling a gap in r²SCAN is usually too narrow, so it needn't be nearer the real one than the gap without."], "structure": {"cell": {"a": 8.078}, "sites": [["Sr", "8c", 0.25, 0.25, 0.25], ["Pt", "4a", 0, 0, 0], ["Zr", "4b", 0.5, 0.5, 0.5], ["O", "24e", 0.246, 0, 0]], "relaxed_in": "r²SCAN", "starting_structure": "a calculated one from the Alexandria database"}, "values": {"mean_charges_e": {"Sr": 1.64, "Pt": 1.69, "Zr": 2.61, "O": -1.26}, "mean_basin_volumes_Å3": {"Sr": 16.6, "Pt": 11.7, "Zr": 9.5, "O": 12.9}}, "ground_state": {"method": "r²SCAN", "program": "our DFT code", "energy_above_hull_meV_per_atom": 0, "magnetic_order": "none"}, "run_times": {"this_property": ["Our DFT code, r²SCAN single point with Bader charges (10 atoms, 7×7×7 k-mesh): 9 s on 4 vCPUs (AMD EPYC)."]}}